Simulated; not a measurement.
{"material": "amorphous SiO₂/largely crystalline HfO₂ with an oxide layer of 75% Ge and 25% Gd", "family": "dipole layers between amorphous silica and largely crystalline hafnia", "design": {"dopant": "Gd", "codopant": "Ge", "share": 75}, "added_cations_1e14_per_cm2": {"Gd": 1.81, "Ge": 5.44}, "method": "Learned potentials made this structure. NEP89 quenched the two films, and PET-MAD relaxed them, and then, with every mass set to 25 u, melted the middle of the stack at 5000 K, held it at 3200 K for 4.5 ps, cooled it to 1400 K in 9 ps and then to 100 K, and relaxed it. r²SCAN in VASP at 420 eV (PAW, Γ point, dipole correction) then relaxed it for up to 12 steps, towards 0.12 eV/Å. Atoms tagged 0 stayed where the potentials put them, and those tagged 2 moved as one body. A threshold shift is the vacuum step of a blank, which is the same stack with a layer of HfO₂, less this stack's. The learned potential is poor for open 4f shells, so it melted Y in place of Gd, and only the DFT relaxation tells the two apart. There Gd is trivalent, with its 4f electrons held in the core, so their levels are left out of the gap. Our DFT code has no PAW file of Eu, Gd or Yb with 4f in the core, so VASP calculated these cells. The undoped ones are our DFT code's.", "check_against_measurements": "This method missed its check: for six elements, differences between mean shifts were 0.32 V off, where 0.25 was allowed and predicting no change gives 0.44. That supports a large change's direction, and not its size. The other quantities are unchecked. Measured with Gd alone, in other stacks: about −0.35 V from a cap of unknown dose, though +0.11 V without the gate's silicon overlayer (Caraveo-Frescas et al., Applied Physics Letters, 2012). No measured shift was compared for Ge.", "limits": "There is no silicon channel, gate metal or fixed charge, and the layer was put at the interface by hand. The potentials have no explicit long-range electrostatics. PET-MAD's energies favour large dipoles more than r²SCAN's do, so it probably exaggerates differences between layers. The slab's free faces can set its gap. The melt's height is fixed by an assumed volume for each oxide, which the added thickness mostly repeats.", "note": "This is one small glass. Its step scatters from glass to glass by 0.6 to 1.2 V, depending on the layer, so only the mean of many is a prediction. A state's shares are of its weight inside VASP's PAW spheres, and another division would give other shares.", "zero_of_the_shifts": "The blank only adds HfO₂ to HfO₂, which should shift nothing, yet its vacuum step lies 0.26 ± 0.05 V from that of the stack with no layer, for an unknown cause. So the zero of these shifts is unsure by about that much, and those from the blank were mostly more negative than the measured ones. This layer's mean shift is negative from the blank and positive from the stack with no layer, so the calculation doesn't show which way it moves a threshold.", "threshold_shift_of_all_cells_V": {"mean": -0.176, "standard_error": 0.08, "cells": 125, "mean_from_the_stack_with_no_layer": 0.092}, "r2SCAN": {"vacuum_step_hafnia_less_silica_eV": -0.888, "slab_gap_eV": 4.474, "highest_filled_state_shares": {"O": 0.95, "Si": 0.0, "Hf": 0.04, "Gd": 0.0, "Ge": 0.01}, "lowest_empty_state_shares": {"O": 0.15, "Si": 0.0, "Hf": 0.84, "Gd": 0.0, "Ge": 0.01}, "threshold_shift_V": -0.078, "largest_force_left_eV_per_angstrom": 0.108, "dopants": {"Gd": {"effective_coordination_number": 4.3, "oxygen_bond_angstrom": 2.242, "share_of_its_oxygens_on_Si": 0.78, "share_of_its_oxygens_on_Hf": 0.0}, "Ge": {"effective_coordination_number": 4.28, "oxygen_bond_angstrom": 1.783, "share_of_its_oxygens_on_Si": 0.44, "share_of_its_oxygens_on_Hf": 0.56}}, "Si_O_Si_bridges": 38, "oxygens_on_one_Si": 20, "O_O_bonds": 0}, "HSE06_on_that_structure": {"slab_gap_eV": 5.557}, "structure_from_the_learned_potentials": {"cell_angstrom": [10.5, 10.5, 29.0], "elements": "O Si Si Si O O O Si O O O O O O O Si O O Si Si O O Si O O Si O O Si O Si O Si O Si O O O Si O O O O O Si Si O O O Si O O O O Si O O Si O O O O O Si O Si O Si Si Si O O O O Hf O O O Hf Hf O Hf O Hf Hf O O Hf O O O O Hf O O O O Hf Hf O O O Hf O O Hf O O O O Hf O Hf Hf O O Hf Hf Hf O O O O O O O O O Hf O O Hf Hf Hf Hf O O O O Hf O O O O Gd O O O O O O O Ge Ge O Ge O O Ge O Ge O Ge O O Gd O", "tags": "00010101100101010011101101110001011110000001000010010101011110101100010112121211111222221212111212222222112122211212121121221211112122121122211111111111111111111111111", "positions_angstrom": [[7.743, 0.365, 5.581], [9.655, 6.299, 8.2], [7.18, 1.645, 6.456], [9.006, 8.582, 10.267], [1.966, 5.513, 5.784], [2.298, 3.359, 9.652], [10.245, 7.582, 7.415], [1.51, 9.776, 10.219], [1.626, 0.866, 10.825], [6.762, 8.245, 5.387], [7.498, 1.3, 8.034], [1.54, 2.9, 15.263], [8.402, 5.485, 7.55], [6.338, 1.129, 10.454], [0.429, 5.288, 8.122], [8.674, 6.963, 17.504], [3.124, 0.401, 6.808], [3.268, 7.054, 7.546], [2.787, 10.101, 12.719], [4.582, 4.168, 13.221], [8.604, 8.359, 11.826], [9.973, 4.476, 5.83], [5.744, 5.648, 10.894], [6.98, 8.21, 13.975], [5.882, 6.712, 7.374], [3.502, 8.512, 15.271], [10.463, 9.302, 10.125], [7.872, 9.717, 9.846], [1.796, 0.036, 7.678], [5.55, 1.588, 6.257], [4.544, 6.226, 8.132], [2.203, 9.135, 11.526], [3.195, 3.532, 8.224], [9.117, 7.074, 9.551], [6.933, 2.286, 13.543], [8.812, 5.424, 18.111], [10.015, 7.177, 16.595], [1.057, 1.199, 8.572], [6.973, 10.341, 8.583], [4.412, 6.795, 5.248], [4.245, 4.676, 7.75], [9.366, 8.758, 5.396], [4.045, 2.17, 8.333], [4.652, 5.25, 12.041], [7.913, 9.271, 5.976], [8.308, 4.665, 6.152], [7.144, 5.593, 5.349], [2.264, 9.379, 8.723], [3.042, 3.683, 13.285], [2.872, 6.86, 5.968], [5.365, 10.351, 8.225], [4.836, 6.366, 9.713], [7.734, 9.245, 7.625], [7.332, 7.226, 16.726], [6.051, 6.814, 5.762], [4.973, 4.658, 14.776], [7.751, 3.126, 6.126], [1.175, 2.165, 9.881], [1.95, 0.254, 16.343], [10.2, 9.455, 15.116], [2.19, 7.972, 16.162], [1.903, 3.441, 7.212], [6.755, 6.614, 11.706], [0.908, 4.65, 6.689], [5.639, 3.015, 12.836], [7.08, 8.049, 12.374], [0.64, 10.018, 6.707], [0.274, 8.526, 6.216], [4.538, 0.976, 7.375], [1.803, 4.193, 14.237], [1.712, 7.989, 5.578], [0.486, 4.245, 13.349], [3.613, 4.077, 16.772], [2.359, 5.642, 21.931], [9.963, 2.129, 19.613], [10.332, 2.146, 21.724], [10.242, 2.622, 10.504], [2.36, 9.142, 21.934], [2.264, 3.709, 18.309], [2.397, 7.397, 18.488], [4.155, 1.781, 15.246], [10.345, 5.541, 19.634], [3.986, 6.33, 17.65], [3.826, 9.141, 23.331], [6.49, 0.398, 22.23], [7.605, 2.149, 21.932], [5.078, 5.647, 21.747], [6.49, 7.396, 22.23], [8.987, 3.983, 20.013], [5.121, 0.395, 23.704], [1.88, 0.774, 13.529], [7.936, 3.898, 23.748], [10.052, 9.276, 19.651], [6.332, 3.897, 20.094], [0.987, 3.897, 20.084], [7.603, 9.147, 21.935], [3.677, 7.229, 19.96], [3.826, 2.14, 23.332], [9.082, 2.146, 23.312], [10.375, 7.396, 23.679], [7.934, 0.399, 23.747], [10.331, 5.645, 21.724], [3.824, 5.641, 23.329], [5.077, 9.146, 21.748], [0.864, 7.397, 20.062], [2.268, 0.372, 18.396], [2.678, 7.39, 23.748], [8.923, 7.804, 18.897], [2.678, 3.891, 23.747], [5.121, 7.392, 23.705], [1.246, 0.391, 22.212], [6.9, 2.694, 15.1], [6.385, 8.722, 15.805], [1.246, 3.891, 22.21], [6.231, 0.436, 20.075], [2.677, 0.39, 23.752], [5.048, 5.683, 19.478], [9.082, 5.645, 23.312], [5.335, 2.957, 16.301], [3.759, 3.992, 19.652], [10.376, 3.893, 23.68], [0.893, 9.018, 18.059], [10.373, 0.396, 23.68], [5.121, 3.894, 23.706], [1.325, 5.58, 18.196], [5.078, 2.148, 21.749], [3.415, 9.147, 18.284], [5.962, 9.015, 11.682], [4.973, 9.09, 19.619], [3.711, 0.39, 19.958], [2.36, 2.14, 21.934], [7.407, 0.458, 18.272], [1.245, 7.392, 22.21], [9.081, 9.145, 23.312], [4.798, 2.049, 19.641], [7.604, 5.646, 21.933], [4.475, 7.187, 15.233], [6.212, 4.582, 17.764], [7.936, 7.396, 23.746], [6.49, 3.897, 22.23], [10.331, 9.146, 21.724], [0.887, 2.195, 18.208], [0.937, 0.345, 20.02], [5.916, 1.821, 17.902], [10.374, 2.287, 12.928], [2.255, 5.531, 15.044], [9.483, 1.558, 14.724], [6.592, 4.432, 10.266], [6.176, 7.31, 20.046], [8.825, 0.359, 19.89], [8.189, 2.689, 12.55], [7.478, 10.407, 16.048], [7.618, 4.014, 18.748], [3.836, 5.637, 15.889], [4.085, 0.409, 12.226], [9.208, 0.285, 15.785], [6.684, 0.693, 13.284], [3.408, 1.995, 18.084], [5.778, 0.228, 11.846], [4.571, 9.57, 15.798], [0.531, 8.584, 16.337], [8.34, 2.448, 18.266], [2.468, 1.402, 15.146], [2.949, 8.957, 13.852], [9.423, 0.13, 17.55], [7.795, 2.742, 10.375], [6.225, 9.331, 18.042]]}, "structure_after_r2SCAN": {"cell_angstrom": [10.5, 10.5, 29.0], "elements": "O Si Si Si O O O Si O O O O O O O Si O O Si Si O O Si O O Si O O Si O Si O Si O Si O O O Si O O O O O Si Si O O O Si O O O O Si O O Si O O O O O Si O Si O Si Si Si O O O O Hf O O O Hf Hf O Hf O Hf Hf O O Hf O O O O Hf O O O O Hf Hf O O O Hf O O Hf O O O O Hf O Hf Hf O O Hf Hf Hf O O O O O O O O O Hf O O Hf Hf Hf Hf O O O O Hf O O O O Gd O O O O O O O Ge Ge O Ge O O Ge O Ge O Ge O O Gd O", "tags": "00010101100101010011101101110001011110000001000010010101011110101100010112121211111222221212111212222222112122211212121121221211112122121122211111111111111111111111111", "positions_angstrom": [[7.743, 0.365, 5.581], [9.655, 6.299, 8.2], [7.18, 1.645, 6.456], [9.077, 8.533, 10.25], [1.966, 5.513, 5.784], [2.328, 3.345, 9.66], [10.245, 7.582, 7.415], [1.56, 9.731, 10.221], [1.626, 0.824, 10.847], [6.762, 8.245, 5.387], [7.498, 1.3, 8.034], [2.002, 2.381, 15.328], [8.402, 5.485, 7.55], [6.406, 0.852, 10.274], [0.429, 5.288, 8.122], [9.059, 6.205, 17.26], [3.124, 0.401, 6.808], [3.268, 7.054, 7.546], [3.081, 9.671, 12.64], [4.916, 3.698, 13.077], [8.711, 8.224, 11.797], [9.973, 4.476, 5.83], [5.846, 5.405, 10.779], [7.166, 7.76, 13.861], [5.882, 6.712, 7.374], [3.876, 7.936, 15.059], [10.519, 9.276, 10.159], [7.982, 9.658, 9.808], [1.796, 0.036, 7.678], [5.55, 1.588, 6.257], [4.544, 6.226, 8.132], [2.293, 8.957, 11.418], [3.195, 3.532, 8.224], [9.164, 7.032, 9.556], [7.243, 1.801, 13.402], [9.21, 4.656, 17.841], [10.39, 6.416, 16.33], [1.057, 1.199, 8.572], [6.973, 10.341, 8.583], [4.412, 6.795, 5.248], [4.245, 4.676, 7.75], [9.366, 8.758, 5.396], [4.045, 2.17, 8.333], [4.861, 4.863, 11.97], [7.913, 9.271, 5.976], [8.308, 4.665, 6.152], [7.144, 5.593, 5.349], [2.264, 9.379, 8.723], [3.422, 3.095, 13.205], [2.872, 6.86, 5.968], [5.365, 10.351, 8.225], [4.878, 6.244, 9.722], [7.734, 9.245, 7.625], [7.714, 6.56, 16.52], [6.051, 6.814, 5.762], [5.382, 4.108, 14.624], [7.751, 3.126, 6.126], [1.213, 2.151, 9.868], [2.327, -0.379, 16.195], [10.551, 8.767, 14.935], [2.57, 7.352, 15.91], [1.903, 3.441, 7.212], [6.948, 6.29, 11.568], [0.908, 4.65, 6.689], [6.043, 2.63, 12.61], [7.228, 7.718, 12.266], [0.64, 10.018, 6.707], [0.274, 8.526, 6.216], [4.538, 0.976, 7.375], [2.193, 3.593, 14.185], [1.712, 7.989, 5.578], [0.856, 3.606, 13.334], [4.051, 3.474, 16.631], [2.759, 4.92, 21.69], [10.347, 1.404, 19.409], [10.732, 1.425, 21.484], [10.275, 2.577, 10.442], [2.76, 8.42, 21.693], [2.633, 3.008, 18.079], [2.783, 6.703, 18.304], [4.554, 1.192, 15.084], [10.735, 4.852, 19.396], [4.431, 5.728, 17.469], [4.225, 8.419, 23.09], [6.89, -0.324, 21.988], [8.005, 1.427, 21.691], [5.477, 4.925, 21.506], [6.89, 6.674, 21.989], [9.402, 3.276, 19.796], [5.52, -0.327, 23.463], [2.186, 0.262, 13.513], [8.335, 3.176, 23.507], [10.418, 8.567, 19.406], [6.732, 3.178, 19.877], [1.39, 3.208, 19.85], [8.002, 8.426, 21.694], [4.067, 6.525, 19.769], [4.225, 1.419, 23.09], [9.482, 1.424, 23.071], [10.774, 6.675, 23.438], [8.334, -0.323, 23.506], [10.73, 4.924, 21.483], [4.224, 4.919, 23.088], [5.477, 8.425, 21.507], [1.278, 6.681, 19.852], [2.656, -0.328, 18.209], [3.077, 6.669, 23.507], [9.391, 6.982, 18.686], [3.077, 3.169, 23.506], [5.52, 6.671, 23.464], [1.645, -0.33, 21.971], [7.255, 2.145, 14.96], [6.692, 8.098, 15.73], [1.645, 3.169, 21.969], [6.605, -0.263, 19.862], [3.077, -0.331, 23.511], [5.438, 4.986, 19.281], [9.482, 4.923, 23.071], [5.718, 2.35, 16.175], [4.156, 3.3, 19.413], [10.775, 3.171, 23.439], [1.268, 8.272, 17.838], [10.772, -0.326, 23.439], [5.52, 3.173, 23.465], [1.731, 4.893, 17.98], [5.478, 1.426, 21.508], [3.777, 8.445, 18.113], [6.074, 8.634, 11.55], [5.334, 8.381, 19.418], [4.099, -0.302, 19.741], [2.76, 1.418, 21.693], [7.778, -0.22, 18.108], [1.644, 6.67, 21.969], [9.481, 8.424, 23.071], [5.168, 1.363, 19.43], [8.004, 4.925, 21.692], [4.864, 6.622, 15.059], [6.612, 3.905, 17.575], [8.335, 6.674, 23.505], [6.89, 3.175, 21.989], [10.73, 8.424, 21.484], [1.27, 1.477, 18.034], [1.311, -0.4, 19.798], [6.288, 1.139, 17.713], [10.666, 1.692, 12.786], [2.671, 4.96, 14.916], [9.889, 0.919, 14.653], [6.648, 4.223, 10.043], [6.575, 6.596, 19.825], [9.197, -0.358, 19.715], [8.511, 2.195, 12.461], [7.848, 9.763, 15.916], [8.03, 3.306, 18.537], [4.256, 5.053, 15.743], [4.273, 0.073, 12.047], [9.595, -0.402, 15.652], [6.917, 0.239, 13.085], [3.777, 1.311, 17.885], [5.954, -0.141, 11.662], [4.906, 8.991, 15.668], [0.885, 7.838, 16.117], [8.727, 1.712, 18.071], [2.856, 0.845, 15.093], [3.395, 8.421, 13.61], [9.8, -0.654, 17.426], [7.897, 2.557, 10.34], [6.597, 8.633, 17.869]]}, "run_times": ["melt and quench of 2 cells with the learned potential PET-MAD, 64 runs (167 atoms): 2,115 to 6,260 s each on 4 vCPUs (AMD EPYC, Intel Xeon).", "r²SCAN relaxation in VASP, 127 runs (167 atoms): 898 to 16,058 s each on 16 vCPUs (AMD EPYC, Intel Xeon).", "HSE06 single point in VASP, 4 runs (167 atoms): 1,691 to 2,529 s each on 16 vCPUs (AMD EPYC).", "r²SCAN relaxation in VASP, with no result as it passed its time limit: 24,004 s on 16 vCPUs (AMD EPYC)."]}